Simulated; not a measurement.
{"formula": "MgSeO3·6H2O", "space_group": "R3", "property": "Bader charges", "method": {"name": "r²SCAN+rVV10, with Bader's analysis of the density", "program": "our DFT code", "known_error": "In our tests on over 100 crystals, our DFT code's and VASP's mean charges of an element differed by 0.01 e in the median, and by about 0.3 e at most, in perchlorates, where our DFT code's match a calculation with all the electrons."}, "notes": ["Sites are numbered by element in the order of the structure's list, and are given only where an element's atoms differ by 0.05 e or more.", "A Bader charge is not an oxidation state: in a salt it's usually smaller, and in an alloy it also counts how the atoms share the space.", "Our own script averages the atoms' charges, and gives any maximum of the density on a bond between two like atoms of a non-metal or metalloid to those atoms.", "The remaining notes are on the crystal's structure and ground state.", "In a crystal of molecules, the gap in r²SCAN+rVV10 was typically 35 to 45% narrower than by G₀W₀ in our tests."], "caution": "The crystal's structure or ground state is in some doubt; see the notes after the results.", "structure": {"cell": {"a": 8.878, "c": 8.691}, "sites": [["Mg", "3a", 0, 0, -0.0031], ["H", "9b", 0.0204, 0.4148, 0.7899], ["H", "9b", 0.0214, 0.1794, 0.2558], ["H", "9b", 0.0318, 0.5543, 0.5031], ["H", "9b", 0.1284, 0.7619, 0.4991], ["Se", "3a", 0, 0, 0.5311], ["O", "9b", 0.0059, 0.8093, 0.8686], ["O", "9b", 0.0536, 0.1912, 0.4408], ["O", "9b", 0.1472, 0.4776, 0.8111]], "relaxed_in": "r²SCAN+rVV10", "starting_structure": "a calculated one from the Materials Project"}, "values": {"mean_charges_e": {"Mg": 1.78, "H": 0.64, "Se": 2.06, "O": -1.28}, "charges_of_unlike_sites_e": {"O1": -1.34, "O2": -1.18, "O3": -1.33}, "mean_basin_volumes_Å3": {"Mg": 4.7, "H": 1.6, "Se": 17.1, "O": 17.4}}, "ground_state": {"method": "r²SCAN+rVV10", "program": "our DFT code", "energy_above_hull_meV_per_atom": 0, "magnetic_order": "none"}, "notes_on_the_results": {"notes": ["The remaining notes are on the crystal's structure and ground state.", "Learned potentials relaxed some other structures of this formula and put them higher, and DFT didn't calculate them, so one may still be lower."]}, "run_times": {"this_property": ["Our DFT code, r²SCAN+rVV10 single point with Bader charges (23 atoms, 250 k-points): 8 s on 16 vCPUs (AMD EPYC)."]}}